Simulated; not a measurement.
{"formula": "PaGeMoO6", "space_group": "P-31c", "property": "magnetic ground state among collinear orders", "method": {"name": "r²SCAN+U (U = 2.7 eV on Mo)", "program": "our DFT code", "known_error": "On oxides and halides with a U in our tests, it told rightly whether a magnet has a net moment or is an antiferromagnet in 158 of 184, missed measured ordered moments by 0.3 μB on average, and gave an order to 10 of 11 that really have none."}, "notes": ["The moments are spins alone, and a site's is that within a sphere whose radius is about 0.4 of its atom's shortest bond. That holds only a third to three quarters of a 4d or 5d ion's spin.", "The values with spin–orbit coupling rest on a further run, with no atom moved and the spins started along c. All the others leave it out.", "Few compounds of Pa have been made, so a missing competing phase is likelier than usual.", "In r²SCAN+U, our DFT code puts Mo₂O₃, of which our lists have no measured sample, 0.2 eV per Mo below a mixture of Mo and MoO₂, with the metal at its fitted energy. VASP, whose U acts on other orbitals, puts it 0.1 eV above. So the energy of a reaction in which trivalent Mo changes its valence is unsure by a few tenths of an eV per Mo, which can bear on the energy above the hull.", "The gap in r²SCAN+U may be too narrow, but a U on Mo or W can also open a gap in a crystal that is really a metal."], "caution": "Some of these results are doubtful; see the notes after them.", "structure": {"cell": {"a": 5.336, "c": 8.78}, "sites": [["Pa", "2c", "1/3", "2/3", 0.25], ["Ge", "2d", "2/3", "1/3", 0.25], ["Mo", "2b", 0, 0, 0], ["O", "12i", 0.0393, 0.3623, 0.6308]], "relaxed_in": "r²SCAN+U (U = 2.7 eV on Mo)", "starting_structure": "a calculated one from the Alexandria database"}, "values": {"magnetic_order": "antiferromagnetic", "kind_of_order_is_decided_in_this_method": true, "net_moment_μB_per_formula_unit": 0.0, "site_moments_μB": {"Mo": [1.82, -1.82]}, "with_spin_orbit": {"sizes_of_spin_moments_μB": {"Mo": 1.82}}, "without_it_on_the_same_k_points": {"sizes_of_spin_moments_μB": {"Mo": 1.82}}, "list_of_orders": [{"order": "the ground state's order (spins opposed in all of the Mo–Mo pairs at 4.39 Å and 2/3 at 5.34 Å)", "energy_meV_per_magnetic_atom": -8.1}, {"order": "spins opposed in half of the Mo–Mo pairs at 4.39 Å and 2/3 at 5.34 Å", "energy_meV_per_magnetic_atom": -5.8}, {"order": "spins opposed in all of the Mo–Mo pairs at 4.39 Å and none at 5.34 Å", "energy_meV_per_magnetic_atom": -3.6}, {"order": "spins opposed in none of the Mo–Mo pairs at 4.39 Å and 2/3 at 5.34 Å", "energy_meV_per_magnetic_atom": -2.8}, {"order": "parallel spins", "energy_meV_per_magnetic_atom": 0}]}, "ground_state": {"method": "r²SCAN+U", "program": "our DFT code", "energy_above_hull_meV_per_atom": 147}, "notes_on_the_results": {"notes": ["By their coarse meshes of k-points, the list's energies can be several meV off.", "Spins are opposed in all of the Mo–Mo pairs at 4.39 Å and in 2/3 at 5.34 Å. The spins form alternating (102) layers, 3.2 Å apart.", "This is the lowest state found from eight collinear starts. The list's distances and energies, per Mo, are from rougher runs with fewer k-points, on the structure relaxed from parallel spins. With the full k-points, and relaxed only where that promised a gain, this state lies 8.1 meV per Mo below parallel spins. Relaxing this order promised next to no gain, so its structure is the one to which the parallel start relaxed. The list leaves out further states, from −1.8 up."]}}